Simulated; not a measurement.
{"formula": "Ca2Ir2Ga", "space_group": "C2/c", "property": "plasma frequency and Fermi velocity", "method": {"name": "r²SCAN", "program": "The DFT code and BoltzTraP2 26.3.1", "known_error": "In our tests on 28 metals, its plasma frequencies missed the measured ones by 13% in the median and were mostly too high, most of all in the magnets Fe and FeSn, at 1.7 and 2.6 times the measured."}, "notes": ["BoltzTraP2 interpolated the bands from 753 irreducible k-points. The sums over the Fermi surface are at 300 K, without spin–orbit coupling. The plasma frequency is Drude's, unscreened. All electrons are taken to have one mean free path λ, which isn't calculated. Correlations that make electrons heavier are left out."], "structure": {"cell": {"a": 9.893, "b": 5.685, "c": 7.564, "beta": 102.05}, "sites": [["Ca", "8f", 0.1463, 0.1398, 0.143], ["Ir", "8f", 0.1383, 0.3521, 0.51], ["Ga", "4e", 0, 0.5894, 0.25]], "relaxed_in": "r²SCAN", "starting_structure": "a calculated one from the Alexandria database"}, "values": {"plasma_frequency_eV": 2.67, "rms_fermi_velocity_1e5_m_per_s": 3.37, "resistivity_times_mean_free_path_1e-16_ohm_m2": 25.6, "lowest_plasma_frequency_eV": 2.36, "highest_plasma_frequency_eV": 3.04, "resistivity_times_mean_free_path_along_best_axis_1e-16_ohm_m2": 22.1, "resistivity_times_mean_free_path_along_worst_axis_1e-16_ohm_m2": 30.1}, "ground_state": {"method": "r²SCAN", "program": "dft", "energy_above_hull_meV_per_atom": 0, "magnetic_order": "none"}, "notes_on_the_results": {"notes": ["The plasma frequency is 3.04 eV at 17° from a, 2.55 along b and 2.36 at 17° from the normal to the ab plane, with a root mean square of 2.67. On their own k-mesh, these sums have 0.50 states per eV and atom at the Fermi level.", "The resistivity times λ is 22.1 × 10⁻¹⁶ Ω m² at 11° from a, 25.8 along b and 30.1 at 11° from the normal to the ab plane, with a harmonic mean of 25.6."]}, "run_times": {"this_property": ["r²SCAN single point with band energies, 5 runs (10 atoms, 240 k-points): from 15 s (bands at 114 k-points) to 25 s (bands at 320 k-points) on 16 vCPUs (AMD EPYC), summing to 1.8 min.", "BoltzTraP2, band interpolation and Boltzmann transport, 3 runs (10 atoms, 6 bands): from 4 s (114 irreducible k-points) to 4 s (753 irreducible k-points) on 4 vCPUs (AMD EPYC), summing to 12 s.", "Together these used 29 vCPU-minutes."]}}